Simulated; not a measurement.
{"formula": "BiGaIr2S6", "space_group": "P2_1/m", "property": "point defect", "of": {"defect": "Ga on Ir's site", "site": ["Ir", "2e", 0.4572, 0.25, 0.3532]}, "method": {"name": "HSE06 supercell at one k-point, with the atoms held where r²SCAN left them after a search in PBEsol, and corrected for its size", "program": "VASP 6.6.1, with our DFT code for the band gap and the permittivities, and pydefect 0.10.1 for the correction"}, "notes": ["An electron that might trap itself beside it wasn't sought. Only the nearest neighbours are listed, so longer bonds may be left out."], "caution": "The crystal's structure or ground state is in some doubt; see the notes after the results.", "values": {"host_band_gap_eV": 1.65, "stable_charges": [0], "transition_levels": []}, "structure": {"cell": {"a": 10.56, "b": 3.683, "c": 11.565, "beta": 116.24}, "sites": [["Bi", "2e", 0.0995, 0.25, 0.372], ["Ga", "2e", 0.6623, 0.25, 0.9211], ["Ir", "2e", 0.2516, 0.25, 0.7526], ["Ir", "2e", 0.4572, 0.25, 0.3532], ["S", "2e", 0.0499, 0.25, 0.7963], ["S", "2e", 0.2537, 0.25, 0.1446], ["S", "2e", 0.4587, 0.25, 0.7228], ["S", "2e", 0.6322, 0.25, 0.5699], ["S", "2e", 0.6399, 0.25, 0.107], ["S", "2e", 0.8554, 0.25, 0.3917]], "relaxed_in": "r²SCAN", "starting_structure": "a calculated one from the Open Quantum Materials Database"}, "ground_state": {"method": "r²SCAN", "program": "our DFT code", "energy_above_hull_meV_per_atom": 28, "magnetic_order": "none"}, "notes_on_the_results": {"notes": ["Charges from +2 to −2 were calculated, in a supercell of 60 atoms whose images lie 10.6 Å apart. There, at one mean-value k-point, away from Γ, VASP relaxed 16 defect structures with PBEsol, and then, with r²SCAN, the best at each charge that the defect held. A relaxation stops, often at its first step in the second functional, once it is predicted to gain under 4 meV more in the first or 8 meV in the second, and that gain is counted. One that runs out of steps may have up to 50 meV left. The size correction (after Kumagai and Oba) uses a static permittivity of 13 to 26 by axis. Of two sites it is on the one that is lowest at a charge of 0, by 0.01 eV in PBEsol. Its other charges were started only there, and on another site its levels may differ.", "VASP then ran HSE06 on one of the defect's structures and on the perfect cell, with the atoms held. Those are the states that were stable in r²SCAN or might become so, and the hybrid hasn't tested any other charge. The valence-band top is the perfect cell's highest level, moved by r²SCAN's step from its k-point to the true top, and the gap of 1.6 eV is HSE06's by our DFT code. These values leave out spin–orbit coupling, which narrows the ground state's gap by 0.07 eV.", "The defect is neutral at every Fermi level, with no level found in the gap. No positive state was found to be stable in the gap. No negative state was found to be stable in the gap.", "Counting from the valence-band top, the study from r²SCAN's energies, in the same gap, has no level in the gap.", "At a charge of 0, it has 6 S at 2.43 to 2.60 Å, where Ir had 6 S at 2.37 to 2.42 Å.", "The remaining notes are on the crystal's structure and ground state.", "Spin–orbit coupling narrows the gap in r²SCAN little, if at all. In our tests on such compounds of Pb, Bi or Po, that gap was typically 20 to 30% narrower than HSE06's, which may itself be too wide."], "on_the_method": {"known_error": "This sort of defect wasn't checked systematically, but donors' levels deeper than 0.1 eV were 0.3 eV from measured ones on average, and anion vacancies' 0.5 eV."}}, "run_times": {"this_property": ["Our DFT code, r²SCAN single point (20 atoms, 24 k-points): 22 s on 4 vCPUs (AMD EPYC).", "Our DFT code, r²SCAN single point (20 atoms, 100 k-points): 16 s on 16 vCPUs (AMD EPYC).", "Our DFT code, HSE06 single point with band energies (20 atoms, 48 k-points, bands at 4 k-points): 3.1 min on 32 vCPUs (AMD EPYC).", "Our DFT code, r²SCAN single point with band energies (20 atoms, 70 k-points, bands at 4 k-points): 10 s on 16 vCPUs (AMD EPYC).", "Our DFT code, r²SCAN DFPT Γ-point phonons, permittivity and Born charges with their ground state (20 atoms, 70 k-points, further k-points of its own for the field's response): 3.5 min on 16 vCPUs (AMD EPYC).", "pydefect, finite-size charge corrections, 12 runs: 2 to 3 s each on 4 vCPUs (AMD EPYC), summing to 32 s.", "Its runs, timed or not, include those on the perfect crystal, and the semilocal search for the defect's structures."]}}